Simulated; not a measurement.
{"formula": "LaCoNiH6", "space_group": "P-6m2", "property": "relaxed structure and formation energy", "method": {"name": "r²SCAN", "program": "dft", "known_error": "On magnetic metals in our tests, it missed measured formation enthalpies by 0.08 eV per atom and volumes by 2% on average. Its competing phases and elements may have used any of our builds. Put on one zero, their energies agreed within 0.13 meV per atom in nine of ten, but about one magnetic run in fifty ended in another state."}, "notes": ["A learned potential took the relaxation's first steps, and DFT finished it. No distortion of lower symmetry was looked for, except any that an order of spins or orbitals brings, so the crystal may be unstable against one.", "The hull is built from a list of measured and predicted phases of these elements, in the same method. Most of those were relaxed by a learned potential and then loosely by DFT, which in a few left the potential's cell as it was.", "In our tests the cohesive energies of 22 transition metals missed by 0.4 eV per atom on average, and a compound carries its elements' errors in proportion.", "The states at the Fermi level are averaged over about 0.1 eV.", "The formation energy leaves out zero-point energy, which matters with so much hydrogen.", "Our list of phases has no other structure of this formula, so none was compared.", "r²SCAN can give a metal moments that are too large, or that the real one lacks, and can choose the wrong order.", "r²SCAN puts the magnetic metals Cr, Fe and Co too low in energy beside many of their compounds, so this crystal's energy above the hull may be too high."], "caution": "Some of these results are doubtful; see the notes after them.", "values": {"formation_energy_eV_per_atom": -0.393, "energy_above_hull_meV_per_atom": 46, "cohesive_energy_eV_per_atom": 3.43, "band_gap_eV": 0.0, "states_at_fermi_level_per_eV_per_atom": 0.18, "unenhanced_sommerfeld_coefficient_mJ_per_K2_per_mol_of_atoms": 0.43, "density_g_per_cm3": 5.73, "volume_Å3_per_atom": 8.45, "magnetic_order": "ferromagnetic", "kind_of_order_is_decided_in_this_method": false, "net_moment_μB_per_formula_unit": 1.24, "dimensions_of_bonding": 3, "is_polar": false, "nearest_neighbours_Å": {"Co–H": 1.64, "Ni–H": 1.65, "La–H": 2.52}, "neighbours": {"La": "12 H at 2.52 Å, 6 Co at 3.40 Å and 6 Ni at 3.40 Å", "Co": "6 H at 1.64 Å, 3 Ni at 2.57 Å and 6 La at 3.40 Å [CoH₆ trigonal prism]", "Ni": "6 H at 1.65 Å, 3 Co at 2.57 Å and 6 La at 3.40 Å [NiH₆ trigonal prism]", "H": "1 Co at 1.64 Å, 1 Ni at 1.65 Å and 2 La at 2.52 Å"}, "lowest_mixture_of_other_formulas": [{"formula": "LaNi2H6", "space_group": "P6/mmm", "share_of_atoms": 0.5, "formation_energy_eV_per_atom": -0.463, "structure_is_from": "Alexandria"}, {"formula": "LaCoH6", "space_group": "R-3m", "share_of_atoms": 0.444, "formation_energy_eV_per_atom": -0.468, "structure_is_from": "Alexandria"}, {"formula": "Co", "share_of_atoms": 0.056}], "energy_above_that_mixture_meV_per_atom": 46}, "structure": {"cell": {"a": 4.446, "c": 4.444}, "sites": [["La", "1a", 0, 0, 0], ["Co", "1d", "1/3", "2/3", 0.5], ["Ni", "1f", "2/3", "1/3", 0.5], ["H", "6n", 0.4987, 0.5013, 0.2685]], "relaxed_in": "r²SCAN", "before_relaxation": {"source": "a calculated one from the Alexandria database", "space_group": "P-6m2", "cell": {"a": 4.5, "c": 4.31}, "sites": [["La", "1a", 0, 0, 0], ["Co", "1d", "1/3", "2/3", 0.5], ["Ni", "1f", "2/3", "1/3", 0.5], ["H", "6n", 0.4955, 0.5045, 0.2643]]}}, "notes_on_the_results": {"notes": ["Through its 12 H, La shares edges with 6 La, 6 Co and 6 Ni. Through its 6 H, Co shares edges with 6 La and 3 Ni. Through its 6 H, Ni shares edges with 6 La and 3 Co.", "The formation energy is relative to double hcp La, ferromagnetic fcc Co (lower in r²SCAN than its usual form), ferromagnetic fcc Ni and H₂ molecules.", "The magnetic order is undecided, since an order that lay near or below parallel spins in rougher runs has no final run on this structure.", "A distortion to a lower symmetry strains the crystal by up to 0.4% and shifts atoms by up to 0.04 Å, which is averaged out in the structure that is given.", "Its electrons could fill whole bands, but these overlap the next by at least 1.99 eV."]}, "run_times": {"relaxation_and_ground_state": ["The learned potential PET-OMat, first guess at the structure, which DFT may not use (9 atoms): 11 s on 4 vCPUs (AMD EPYC).", "r²SCAN single point, 8 runs (9 atoms, spin-polarised): from 29 s (150 k-points) to 3.1 min (1,452 k-points) on 4 vCPUs (Intel Xeon), summing to 11 min.", "r²SCAN single point, 2 runs (18 atoms, 405 k-points, spin-polarised, light settings): 9 to 11 s each on 16 vCPUs (Intel Xeon).", "r²SCAN relaxation, 2 runs (9 atoms, spin-polarised): 53 s (1,452 k-points, 5 steps) and 81 s (9×9×9 k-mesh, 8 steps) on 16 vCPUs (Intel Xeon).", "r²SCAN single point (9 atoms, 9×9×9 k-mesh, light settings): 15 s on 4 vCPUs (Intel Xeon).", "r²SCAN single point, 9 runs (spin-polarised): from 9 s (18 atoms, 500 k-points, light settings) to 45 s (18 atoms, 864 k-points) on 16 vCPUs (Intel Xeon), summing to 3.3 min.", "r²SCAN relaxation, 4 runs (18 atoms, spin-polarised): from 21 s (288 k-points, 7 steps) to 78 s (864 k-points, 8 steps) on 16 vCPUs (Intel Xeon), summing to 4.0 min.", "r²SCAN single point with band energies (9 atoms, 1,152 k-points, bands at 430 k-points, spin-polarised): 21 s on 16 vCPUs (Intel Xeon).", "Together these used 3.5 vCPU-hours."]}}